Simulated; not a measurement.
{"material": "amorphous Ge₃₆As₂₉Se₃₅", "family": "infrared chalcogenide glasses", "design": {"base": "Ge", "second": "Se", "second_percent": 35, "third": "As", "third_percent": 29, "fourth": null, "fourth_percent": 0}, "nominal_atomic_percent": {"As": 29.0, "Ge": 36.0, "Se": 35.0}, "method": "One cell of this glass, which learned potentials quenched from the melt and DFT then relaxed. One cell's values scatter about the glass's. The melts were cooled under a load, which was chosen to bring six trial glasses near their measured densities. So fast a quench leaves more disorder than a real glass has, and the composition may really crystallise or unmix. VASP then calculated the cells in r²SCAN+rVV10 at one k-point, without spin. A cell counts as relaxed if no force is over 0.15 eV/Å. A learned potential proposes how the ions follow a strain or a field, and directions in which it slides are pinned. That can leave one cell's modulus a fifth too high. The moduli are Voigt's averages, an upper bound. Neighbours are counted within 0.4 Å of the sum of their covalent radii but not across four-membered rings, and their means are over the atoms. The mean bond length averages each kind of bond's median. The formation energy is from the elements' crystals and molecules, whose runs had their own cutoff and k-meshes, with no correction. The electrons' responses are plain r²SCAN's. The spectrum is of independent electrons on a finer mesh, with the empty bands raised by HSE06's shift. Tauc's line is fitted where α is 100,000 to 400,000 per cm. The index is at 1550 nm, from that spectrum alone. The index leaves out the defects' absorption, below the Tauc gap or under 0.25 eV in r²SCAN. A nearly gapless cell's index can be a fifth from the others'.", "check_against_measurements": {"summary": "Against measurements on chalcogenide films and glasses, this method's mean error, and its root-mean-square error in a change, were: density 3% low and 4% (32 cases, and 1 with no value); Young's modulus 14% low and 20% (32 cases); index 7% high and 11% (18 cases); dielectric constant κ 4% high and 24% (8 cases, and 2 with no value); Tauc gap 22% low and 29% (27 cases). Over amorphous materials of all sorts, they were 1% high and 2% for 50 bond lengths, and 1% high and 13% for 53 coordination numbers. Between like materials the Tauc gap did no better than predicting no change. There were too few cases to judge dielectric constant κ. No formation energy or thermal conductivity was compared.", "properties": {"density": {"bar": "met", "least_change_taken_as_resolved": "10%"}, "Young's modulus": {"bar": "missed, with an error in a change of 20%, against a bar of 13% and 44% for predicting no change", "least_change_taken_as_resolved": "22%"}, "refractive index": {"bar": "missed, with an error in a change of 11%, against a bar of 3.5% and 22% for predicting no change", "least_change_taken_as_resolved": "13%"}, "mean bond length": {"bar": "missed, with an error in a change of 2.7% among films, against a bar of 2% and 22% for predicting no change", "least_change_taken_as_resolved": "4%"}, "mean coordination number": {"bar": "missed, with an error in a change of 13% (15% among films), against a bar of 10% and 69% for predicting no change", "least_change_taken_as_resolved": "17%"}}, "failed": {"Tauc gap, between like materials": "an error in a change of 29%, against a bar of 9% and 24% for predicting no change"}}, "atoms_in_the_cell": {"As": 30, "Ge": 37, "Se": 36}, "density_g_per_cm3": 4.711, "youngs_modulus_gpa": 29.695, "mean_coordination": 3.01, "mean_bond_length_angstrom": 2.452, "formation_energy_ev_per_atom": -0.049, "static_dielectric_constant": 13.606, "refractive_index": 3.36, "tauc_gap_ev": 0.925, "bulk_modulus_gpa": 20.836, "shear_modulus_gpa": 11.761, "electronic_dielectric_constant": 10.105, "hse06_gap_between_levels_at_gamma_ev": 1.356, "failures": [], "structure_from_the_learned_potential": {"cubic_cell_side_angstrom": 13.97, "positions_angstrom": {"As": [[4.522, 8.983, 13.367], [11.575, 5.185, 5.931], [13.925, 8.029, 4.312], [12.265, 3.318, 10.574], [9.968, 2.49, 10.34], [6.641, 3.256, 7.418], [2.121, 2.823, 5.036], [8.8, 1.182, 2.048], [8.661, 0.454, 5.686], [0.833, 6.319, 12.735], [5.095, 6.575, 13.516], [5.082, 1.315, 7.605], [10.298, 0.203, 9.481], [3.472, 11.092, 10.331], [6.677, 2.198, 12.847], [7.42, 8.92, 9.822], [8.443, 8.608, 7.528], [4.256, 3.588, 4.029], [10.0, 10.393, 10.548], [2.216, 3.714, 0.789], [3.238, 5.1, 7.633], [8.402, 0.61, 13.655], [2.01, 0.79, 12.14], [1.629, 5.161, 5.728], [1.411, 1.845, 9.147], [7.959, 10.851, 6.425], [10.308, 11.732, 6.598], [13.324, 10.375, 4.0], [5.424, 1.481, 4.494], [7.487, 2.569, 5.213]], "Ge": [[11.812, 0.772, 3.557], [13.327, 10.635, 1.53], [4.173, 8.808, 1.871], [1.149, 11.88, 10.305], [6.39, 0.553, 2.414], [0.921, 13.504, 8.393], [0.386, 3.829, 13.014], [4.461, 12.269, 4.342], [8.587, 3.61, 1.62], [8.627, 7.182, 11.204], [10.421, 9.889, 8.205], [6.454, 5.958, 3.091], [5.233, 0.786, 0.212], [10.91, 10.563, 4.529], [12.486, 3.156, 0.611], [6.888, 9.103, 0.123], [11.749, 5.498, 9.661], [9.723, 9.836, 1.386], [13.088, 12.78, 6.776], [5.111, 4.707, 6.103], [11.813, 0.748, 7.652], [5.482, 6.083, 11.124], [2.897, 1.393, 0.44], [13.665, 4.698, 7.148], [13.207, 2.621, 8.405], [1.01, 7.37, 0.96], [7.738, 11.393, 10.691], [3.346, 11.002, 7.851], [3.043, 5.3, 13.051], [1.173, 12.793, 3.582], [8.131, 0.528, 8.168], [3.957, 13.437, 11.143], [3.33, 8.649, 5.42], [11.937, 7.584, 5.705], [10.151, 1.936, 12.705], [2.948, 2.641, 7.399], [11.845, 11.69, 11.703]], "Se": [[6.499, 12.221, 3.025], [5.459, 0.977, 10.021], [10.636, 1.822, 5.803], [9.952, 8.358, 4.633], [8.123, 11.059, 13.865], [3.068, 10.364, 3.342], [11.006, 7.141, 11.181], [13.864, 0.444, 5.059], [6.276, 6.657, 5.471], [8.91, 5.413, 3.064], [10.17, 5.357, 7.844], [2.977, 6.78, 2.308], [7.124, 12.183, 8.277], [13.694, 12.974, 1.607], [13.084, 6.941, 2.338], [10.212, 4.138, 13.819], [12.595, 3.066, 2.958], [8.431, 7.345, 13.574], [9.989, 11.844, 2.826], [13.963, 6.115, 9.036], [13.439, 10.251, 10.44], [2.852, 13.152, 7.029], [12.095, 0.965, 13.619], [5.228, 7.852, 9.516], [5.149, 12.65, 13.059], [6.55, 8.587, 2.542], [7.615, 5.131, 10.596], [1.285, 9.689, 0.435], [2.902, 0.337, 2.632], [6.442, 3.849, 0.614], [0.874, 12.723, 12.51], [12.433, 8.744, 7.718], [3.852, 4.362, 10.97], [5.056, 10.257, 6.364], [1.721, 9.438, 7.183], [11.741, 9.977, 13.834]]}}, "structure_relaxed_by_dft": {"cubic_cell_side_angstrom": 13.996, "positions_angstrom": {"As": [[4.533, 9.003, 13.234], [11.536, 5.162, 6.013], [13.942, 7.963, 4.299], [12.37, 3.236, 10.667], [10.031, 2.491, 10.423], [6.74, 3.507, 7.234], [2.212, 2.808, 5.134], [8.729, 1.134, 1.995], [8.501, 0.451, 5.855], [0.696, 5.97, 12.747], [5.027, 6.589, 13.505], [5.256, 1.525, 7.469], [10.304, 0.15, 9.66], [3.597, 11.257, 10.242], [6.544, 2.218, 12.874], [7.48, 8.768, 9.821], [8.585, 8.513, 7.556], [4.235, 3.73, 4.005], [10.093, 10.348, 10.588], [2.455, 3.816, 1.104], [3.247, 5.268, 7.618], [8.303, 0.641, 13.646], [1.726, 1.652, 12.422], [1.578, 5.136, 5.762], [1.482, 1.875, 9.17], [8.017, 10.658, 6.349], [10.287, 11.75, 6.558], [13.36, 10.31, 3.95], [5.397, 1.609, 4.438], [7.546, 2.612, 5.091]], "Ge": [[11.7, 0.746, 3.737], [13.358, 10.567, 1.464], [4.086, 8.886, 1.726], [1.294, 12.23, 10.256], [6.302, 0.556, 2.381], [1.046, 13.615, 8.251], [0.487, 3.609, 13.628], [4.449, 12.27, 4.374], [8.574, 3.595, 1.667], [8.699, 7.084, 11.247], [10.488, 9.934, 8.221], [6.421, 6.079, 2.975], [5.082, 0.755, 0.192], [10.967, 10.59, 4.489], [12.421, 2.931, 0.851], [6.87, 9.145, 0.038], [11.837, 5.435, 9.765], [9.709, 9.887, 1.374], [13.146, 12.707, 6.871], [5.097, 4.899, 6.026], [11.843, 0.635, 7.758], [5.533, 5.969, 11.158], [2.801, 1.433, 0.665], [13.647, 4.649, 7.187], [13.248, 2.568, 8.45], [0.939, 7.193, 0.925], [7.755, 11.199, 10.78], [3.355, 11.134, 7.757], [3.037, 5.2, 13.073], [1.159, 12.729, 3.638], [8.175, 0.14, 8.349], [4.131, 13.691, 10.894], [3.283, 8.733, 5.324], [11.955, 7.568, 5.762], [10.136, 1.924, 12.797], [3.052, 2.782, 7.505], [11.794, 11.829, 11.791]], "Se": [[6.572, 12.314, 3.163], [6.258, 0.984, 9.709], [10.535, 1.754, 5.987], [10.0, 8.376, 4.624], [8.084, 11.135, 13.86], [3.032, 10.498, 3.178], [11.078, 7.001, 11.372], [13.763, 0.395, 5.114], [6.204, 6.874, 5.325], [8.883, 5.43, 3.087], [10.204, 5.266, 8.003], [2.991, 6.776, 2.195], [7.135, 11.929, 8.273], [0.055, 12.817, 1.438], [13.058, 6.819, 2.35], [10.357, 4.1, 13.944], [12.657, 3.016, 3.158], [8.379, 7.335, 13.599], [10.15, 11.923, 2.733], [0.03, 6.061, 9.082], [13.546, 10.624, 10.48], [2.913, 13.274, 6.798], [11.889, 0.781, 13.94], [5.337, 7.64, 9.44], [4.903, 12.7, 12.97], [6.485, 8.687, 2.434], [7.69, 4.982, 10.775], [1.18, 9.476, 0.294], [2.853, 0.384, 2.839], [6.469, 3.904, 0.595], [0.422, 13.697, 12.001], [12.5, 8.764, 7.753], [3.949, 4.173, 11.061], [5.057, 10.314, 6.25], [1.721, 9.548, 7.107], [11.711, 9.96, 13.812]]}}, "run_times": ["melt and quench on a learned NEP in LAMMPS, and an anneal on PET-MAD-S 1.6, 6 runs (97 to 103 atoms): 1,041 to 1,519 s each on 4 vCPUs (AMD EPYC).", "r²SCAN+rVV10 relaxation in VASP, 6 runs (97 to 103 atoms): 498 to 1,416 s each on 16 vCPUs (AMD EPYC, Intel Xeon).", "r²SCAN response to a field in VASP, 3 runs (97 to 103 atoms): 2,413 to 2,720 s each on 16 vCPUs (AMD EPYC).", "r²SCAN+rVV10 force constants in VASP, 3 runs (97 to 103 atoms): 401 to 650 s each on 16 vCPUs (AMD EPYC).", "r²SCAN+rVV10 elastic constants in VASP, 6 runs (97 to 103 atoms): 612 to 1,636 s each on 16 vCPUs (AMD EPYC, Intel Xeon).", "HSE06 levels in VASP, 4 runs (97 to 103 atoms): 112 to 246 s each on 16 vCPUs (AMD EPYC, Intel Xeon).", "r²SCAN optical spectrum in VASP, 4 runs (97 to 103 atoms): 347 to 657 s each on 16 vCPUs (AMD EPYC, Intel Xeon).", "r²SCAN response to a field in VASP, with no result: 128 s on 16 vCPUs (AMD EPYC)."]}